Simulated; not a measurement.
{"formula": "Yb2Ni12P7", "space_group": "P-6", "property": "sound speeds, the Debye temperature, and rough estimates of the thermal conductivity", "method": {"name": "Christoffel's equation for sound, starting from the crystal as relaxed in PBEsol", "program": "dft", "run_in": "PBEsol", "by_quantity": ["Debye temperature, longitudinal speed of sound, transverse speed of sound: PBEsol, from the elastic constants"], "in_general": "The elastic constants, from strained cells in the ground state's own method, give the speeds and the Debye temperature. Cahill's model gives the conductivity of a glass, and Slack's formula a rough one for the crystal, with no scattering calculated and the anharmonicity guessed from Poisson's ratio. In our test on 51 measured crystals, with r²SCAN's elastic constants, Slack's was typically off by a factor of 2.6, either way. The ground state's own program gives the stresses. Our own scripts fit the elastic constants to them, and apply the published formulas."}, "structure": {"cell": {"a": 8.944, "c": 3.6}, "sites": [["Yb", "1a", 0, 0, 0], ["Yb", "1d", "1/3", "2/3", 0.5], ["Ni", "3j", 0.0992, 0.3911, 0], ["Ni", "3j", 0.3919, 0.2128, 0], ["Ni", "3k", 0.0482, 0.763, 0.5], ["Ni", "3k", 0.5435, 0.1176, 0.5], ["P", "1e", "2/3", "1/3", 0], ["P", "3j", 0.0765, 0.6266, 0], ["P", "3k", 0.2588, 0.0392, 0.5]], "relaxed_in": "PBEsol", "starting_structure": "a calculated one from the Materials Project"}, "values": {"longitudinal_sound_speed_of_a_polycrystal_in_km/s": 5.81, "shear_sound_speed_of_a_polycrystal_in_km/s": 2.92, "Debye_mean_of_the_sound_speeds_in_km/s": 3.27, "highest_sound_speed_in_any_direction_in_km/s": 6.01, "lowest_sound_speed_in_any_direction_in_km/s": 2.79, "acoustic_impedance_of_a_polycrystal_in_MRayl": 49.1, "Debye_temperature_from_the_elastic_constants_in_K": 427, "least_lattice_thermal_conductivity_at_300_K_by_Cahill's_model_in_W/(m_K)": 1.07, "lattice_thermal_conductivity_at_300_K_by_Slack's_formula_in_W/(m_K)": null}, "notes_on_the_results": {"notes": ["Sound, from the elastic constants by the DFT code's PBEsol: in a polycrystal 5.81 km/s lengthwise and 2.92 in shear, from a bulk modulus of 189 GPa, a shear modulus of 72.1 GPa and a density of 8.44 g/cm³. Its acoustic impedance is 49.1 MRayl.", "The three waves' speeds in km/s are 6.01, 3.08 and 2.79 along a; 5.58, 2.79 and 2.79 along c. Over all directions they range from 2.79 to 6.01.", "Debye temperature: 427 K, from a mean speed of 3.27 km/s, which is over the single crystal's directions and weights the slowest waves most.", "Cahill's model gives 1.07 W/(m K) at 300 K for the conductivity that its lattice would have as a glass, which is roughly the least that it could have.", "In PBEsol it is a metal, whose electrons carry and scatter heat, so Slack's estimate is left out."]}, "run_times": {"this_calculation": ["PBEsol relaxation in a fixed cell for the elastic constants, 4 runs (21 atoms, 1,216 k-points, 5 steps): 5.5 to 35 min each on 16 vCPUs, summing to 86 min."]}}